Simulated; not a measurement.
{"formula": "Nd4InSbS9", "space_group": "P4_32_12", "property": "a calculation that gave no result", "of": "relaxed structure and ground state", "method": {"name": "PBEsol", "program": "VASP 6.6.1", "in_general": "The crystal is relaxed with density functional theory in VASP, a plane-wave PAW code, using PBEsol, a GGA functional, with spin. DFT starts from a learned potential's guess (PET-MAD or PET-OMat) where that lies near the starting structure, and from the starting structure too where the guess goes far. A few collinear magnetic orders are tried wherever a moment survives, and the relaxation keeps the starting symmetry unless such an order lowers it. All this is at 0 K, for perfectly ordered crystals, without zero-point energy, spin–orbit coupling, a Hubbard U or long-range dispersion forces. VASP gives the energies, forces and stresses, and our own optimiser moves the atoms and the cell, with the stress corrected for the finite cutoff."}, "notes": ["Its times may leave out other runs that it had begun."], "structure": {"relaxed_in": null, "starting_structure": "a measured one from the Crystallography Open Database", "before_relaxation": {"space_group": "P4_32_12", "cell": {"a": 10.072, "c": 27.829}, "sites": [["Nd", "8b", 0.0016, 0.233, 0.3007], ["Nd", "8b", 0.0103, 0.3494, 0.4472], ["Nd", "8b", 0.0562, 0.7277, 0.5924], ["Nd", "8b", 0.0597, 0.2756, 0.5883], ["In", "8b", 0.013, 0.7957, 0.4531], ["Sb", "8b", 0.0092, 0.1414, 0.8054], ["S", "4a", 0.193, 0.193, 0], ["S", "4a", 0.8165, 0.8165, 0], ["S", "8b", 0.001, 0.4967, 0.7814], ["S", "8b", 0.0036, 0.6021, 0.401], ["S", "8b", 0.0047, 0.9904, 0.3989], ["S", "8b", 0.0099, 0.1771, 0.7112], ["S", "8b", 0.02, 0.812, 0.7003], ["S", "8b", 0.1766, 0.7015, 0.8736], ["S", "8b", 0.1899, 0.2981, 0.372], ["S", "8b", 0.1975, 0.7934, 0.9943]]}}, "notes_on_the_results": {"notes": ["It was stopped before it finished."]}, "run_times": {"this_calculation": ["The learned potential PET-OMat, first guess at the structure, which DFT may not use (120 atoms): 18 s on 4 vCPUs (Intel Xeon).", "VASP, PBEsol single point, 2 runs (120 atoms): 70 min (4 k-points, spin-polarised, light settings) and 2.9 h (18 k-points) on 32 vCPUs (AMD EPYC).", "The learned potential PET-OMat, finite-difference Hessian to precondition DFT's relaxation (120 atoms): 39 s on 4 vCPUs (AMD EPYC).", "VASP, PBEsol relaxation (120 atoms, 4 k-points, 4 steps): 2.2 h on 32 vCPUs (AMD EPYC).", "VASP, PBEsol single point with band energies, unfinished, 2 runs (120 atoms): 10 h (9 k-points) and 10 h (18 k-points) on 32 vCPUs (AMD EPYC).", "Together these used 840 vCPU-hours."]}}